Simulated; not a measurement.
{"step": "CpH* → (Cp)* + H*", "abbreviations": {"CpH": "cyclopentadiene, C5H6", "Cp": "cyclopentadienyl, C5H5"}, "face": "Ti₅Si₃(0001)", "about": "Part of a network of reactions for the thermal atomic layer deposition of Ti5Si3 on itself. The slab was cut from the crystal at rev-vdW-DF2's lattice (a = 7.444, c = 5.105 Å), and is 7.7 Å thick, with its lowest 53% of atoms held and Si and Ti outermost. In rev-vdW-DF2 it had the lowest surface energy of 13 endings of 3 low-index faces that aren't polar, each in its smallest cell, at chemical potentials midway between those of the film's equilibria with its two neighbouring solids. It's a magnet in rev-vdW-DF2, with up to 0.3 μB on an atom, and the learned potentials that proposed its structures take no spin. In rev-vdW-DF2's tests of this slab with Cl, CO and an adatom, a finer k-mesh than the energies' moved an energy of adsorption by up to 0.005 eV (0.2%), and more held layers by 0.08 eV (3.8%), where the percentages are of those energies' mean size. The moments lie in the slab's held underside, and the calculated crystal has none. They vary by a few μB a cell with the method and the k-mesh, at little cost in energy. r²SCAN+rVV10 would make the clean slab a stronger magnet, and 10 meV an atom lower than without spin, but that state isn't used.", "method": "Plane-wave PAW DFT in our DFT code. rev-vdW-DF2 made the structures and vibrations, from starts that learned potentials proposed, and r²SCAN+rVV10, optB88-vdW and RPBE are single points on those structures. optB88-vdW is close kin to rev-vdW-DF2, so their agreement shows little, and RPBE has no dispersion, so it binds large fragments too weakly. A star marks what is adsorbed. Each fragment is alone in its cell on a clean face, where a film that grows is crowded and rough. Energies are electronic, with no zero-point energy unless they say so. The slab is Ti54Si36, with its lowest 48 atoms held, in a cell of 1.44 nm² by 25 Å, with a dipole correction. Its k-mesh is 2×2 shifted for structures and 3×3 shifted for energies, which are extrapolated from a Gaussian smearing of 0.2 eV. Each energy had a search for lower electronic states. rev-vdW-DF2's also tested for a magnet, and the other methods have spin only where it found one. Wavenumbers are with the slab held still, so by the reduced mass the stretch of a bond to one of its atoms is too low, by up to about half where that atom is much the lighter. Reactants and products are each at their lowest found, and apart, from runs that aren't among those timed here. Free molecules and solids were relaxed in rev-vdW-DF2 too, in cells and meshes of their own, and each method has one cutoff for them and the slab. Atoms count as bonded within 1.22 times the sum of their covalent radii plus 0.1 Å, and hollows of different stacking aren't told apart.", "search": "The learned potential PET-MAD began 18 scans and 40 guesses with the bonds half made, and refined the lowest, which it also tried at 24 other places. Another learned potential climbed from 32 copies of the lowest tops. DFT tried 4 of the lowest paths, and a lower one may exist. Moves between sites and conformers are taken to be faster than the step. One calculator jumped between all these structures, which is the likely cause of any warning on its trajectory's energy.", "known_errors": ["Against 15 barriers of small molecules on Ru, Rh, Ir and NiAl, derived from measurements (three are those of functionals that match molecular beams, one of them RPBE), the mean absolute error was 0.41 eV (46% of the mean size) in rev-vdW-DF2, 0.50 (55%) in r²SCAN+rVV10, 0.35 (39%) in optB88-vdW and 0.16 (18%) in RPBE. On average rev-vdW-DF2 put the 7 from the gas 0.56 eV (77%) too low, the 5 splittings on the surface 0.29 eV (31%) too low and the 3 recombinations 0.28 eV (22%) too high. In rev-vdW-DF2, 29 differences between them of over 0.2 eV (0.87 on average) were 58% off, and 86% had the right sign. So rev-vdW-DF2 missed our pass mark (0.2 eV and 25%, with differences under 50% off and 85% right in sign). RPBE met it. Trends between faces are barely tested. No measured case had a halogen, a precursor or a large ligand, or was on Mo or a silicide.", "A random 162 steps were searched again on PET-MAD alone, about three times as hard and from another seed. In rev-vdW-DF2 its top was over 0.1 eV lower (about 14% of a typical barrier) in 24, and that much higher in 11. Only 10 of the lower ones were converged saddles that lead to the products, and those were at most 0.5 eV lower.", "As a test of the program alone, VASP made r²SCAN+rVV10 single points on the same structures for 1099 steps of smaller fragments without spin. Its barriers differed from our DFT code's by a mean 0.004 eV (0.6% of their mean size), and by at most 0.03."], "outcome": "The top is a saddle that was converged on DFT's forces, with a negative curvature along its mode. DFT relaxations from its two sides gave the structures before and after it. Those could stop at 0.05 eV/Å, so either may be a shelf and no true minimum.", "top_above_the_reactants_eV": {"rev-vdW-DF2": 0.5, "r²SCAN+rVV10": 0.58, "optB88-vdW": 0.53, "RPBE": 0.5, "range": "0.08 eV, 15% of their mean size (0.08 eV without RPBE)"}, "top_above_the_free_molecule_eV": {"rev-vdW-DF2": -1.76, "r²SCAN+rVV10": -1.8, "optB88-vdW": -1.57, "RPBE": -0.27, "range": "1.53 eV, 113% of their mean size (0.23 eV without RPBE)", "signs": "agree"}, "reaction_energy_eV": {"rev-vdW-DF2": -1.38, "r²SCAN+rVV10": -1.42, "optB88-vdW": -1.42, "RPBE": -1.39, "range": "0.04 eV, 3% of their mean size (0.04 eV without RPBE)", "signs": "agree"}, "rates": {"about": "By transition-state theory, at kT/h over the highest in free energy of the top and the two sides, with no tunnelling, diffusion or count of equivalent paths. Where two fragments meet, a constant is per site, and is to be multiplied by both coverages. The adsorbate's atoms vibrate harmonically on a rigid slab, with imaginary modes and those under 50 cm⁻¹ raised to that, which understates the entropy of what is loosely bound.", "°C": [200, 300, 400], "forward": {"rev-vdW-DF2_zero_point_change_to_the_top_eV": -0.11, "rev-vdW-DF2_prefactor_over_the_top_at_300_°C_per_s": "7.9e+12", "log10_rate_constant_per_s": {"rev-vdW-DF2": [8.7, 9.5, 10.0], "r²SCAN+rVV10": [7.9, 8.8, 9.5], "optB88-vdW": [8.4, 9.3, 9.8], "RPBE": [8.7, 9.5, 10.1], "range": [0.8, 0.7, 0.6], "range_without_RPBE": [0.8, 0.7, 0.5]}}, "backward": {"rev-vdW-DF2_zero_point_change_to_the_top_eV": -0.05, "rev-vdW-DF2_prefactor_over_the_top_at_300_°C_per_s": "6.8e+12", "log10_rate_constant_per_s": {"rev-vdW-DF2": [-6.7, -3.3, -0.8], "r²SCAN+rVV10": [-8.0, -4.3, -1.7], "optB88-vdW": [-7.5, -3.9, -1.3], "RPBE": [-6.8, -3.3, -0.9], "range": [1.3, 1.0, 0.9], "range_without_RPBE": [1.3, 1.0, 0.9]}}, "from_the_gas": {"about": "Of an ideal gas that is trapped at every collision, and then either leaves or takes this step, on 15 sites a nm².", "collisions_per_site_and_s_at_10_Pa": [9900.0, 9000.0, 8300.0], "log10_chance_per_collision": {"rev-vdW-DF2": [0.0, 0.0, 0.0], "r²SCAN+rVV10": [0.0, 0.0, 0.0], "optB88-vdW": [0.0, 0.0, 0.0], "RPBE": [-1.2, -1.8, -2.2], "range": [1.2, 1.8, 2.2], "range_without_RPBE": [0.0, 0.0, 0.0]}}}, "in_rev-vdW-DF2": {"apart": {"CpH*": "C to 2 Ti (×2); C to 1 Ti (×2); C to 1 Si and 1 Ti; H to 1 Ti", "(Cp)*": "C to 2 Ti (×2); C to 1 Ti (×3)", "H*": "H to 3 Ti"}, "along_the_path": {"before": {"eV_against_the_top_on_the_structures_mesh": -0.25, "parting_C7–H9_Å": 1.1, "bonded": "C to 2 Ti (×2); C to 1 Ti (×2); H to 1 Ti"}, "top": {"eV_against_the_top_on_the_structures_mesh": 0.0, "parting_C7–H9_Å": 1.45, "bonded": "C to 2 Ti (×2); C to 1 Ti (×3); H to 1 Ti"}, "after": {"eV_against_the_top_on_the_structures_mesh": -0.51, "parting_C7–H9_Å": 2.38, "bonded": "C to 2 Ti (×2); C to 1 Ti (×3); H to 1 Si and 2 Ti"}}, "at_the_top": {"bonds_to_the_slab_Å": {"C1–Ti(s)": [2.32, 2.51], "C3–Ti(s)": [2.42], "C5–Ti(s)": [2.38], "C7–Ti(s)": [2.25], "H9–Ti(s)": [1.84], "C10–Ti(s)": [2.25, 2.52]}, "own_bonds_Å": {"C1–C3": 1.44, "C3–C5": 1.4, "C5–C7": 1.46, "C1–C10": 1.45, "C7–C10": 1.48}, "bader_charge_e": -0.87, "bader_charges_e": {"C1": -0.31, "C3": -0.11, "C5": -0.12, "C7": -0.12, "C10": -0.31}, "work_function_eV": {"clean": 4.54, "with_it": 4.05}, "d_band_centre_of_the_bonded_atoms_when_clean_eV": 0.95, "moment_of_the_cell_μB": {"clean": 2.07, "with_it": 0.47}, "largest_move_of_a_slab_atom_Å": 0.43, "wavenumbers_cm-1": "839i 96 133 136 251 309 353 553 594 736 754 782 803 825 852 886 921 947 979 1020 1059 1078 1188 1245 1301 1350 1416 1527 2869 2915 3048 3131 3144", "structure_Å": "C1 0.00 0.00 1.79; H2 0.39 1.03 1.92; C3 0.70 -1.18 2.24; H4 1.77 -1.25 2.40; C5 -0.22 -2.20 2.49; H6 0.02 -3.21 2.83; C7 -1.57 -1.71 2.22; H8 -2.45 -2.09 2.75; H9 -2.02 -2.40 1.03; C10 -1.42 -0.29 1.83; H11 -2.20 0.47 2.02; Ti(s) -0.56 -1.61 0.22; Ti(s) 1.02 1.07 -0.24; Ti(s) -2.09 1.01 -0.22"}}, "notes": ["No barrier was sought between the gas and its adsorbed state."], "doubts": ["Some of these results are doubtful; see the notes after them."], "notes_on_the_results": {"doubts": ["CpH* has no spin in r²SCAN+rVV10, which would make the slab a stronger magnet. Its energy includes rev-vdW-DF2's change with spin less the clean slab's, of -0.01 eV.", "CpH* had the program's warning on its electronic state: unconfirmed state.", "(Cp)* has no spin in r²SCAN+rVV10, which would make the slab a stronger magnet. Its energy includes rev-vdW-DF2's change with spin less the clean slab's, of -0.02 eV.", "(Cp)* had the program's warning on its electronic state: unconfirmed state.", "H* has no spin in r²SCAN+rVV10, which would make the slab a stronger magnet. Its energy includes rev-vdW-DF2's change with spin less the clean slab's, of -0.03 eV.", "H* had the program's warning on its electronic state: changed order, unconfirmed state.", "The top has no spin in r²SCAN+rVV10, which would make the slab a stronger magnet. Its energy includes rev-vdW-DF2's change with spin less the clean slab's, of -0.02 eV.", "The top had the program's warning on its electronic state: unconfirmed state."]}, "run_times": ["a search for a fragment's poses with the learned potential PET-MAD (101 atoms): 1,116 s on 16 vCPUs (Intel Xeon).", "a search for a step's saddles with the learned potential PET-MAD (101 atoms): 1,157 s on 16 vCPUs (Intel Xeon).", "rev-vdW-DF2 search for a saddle and its ends in our DFT code, with the learned potential PET-MAD choosing the steps, 2 runs (101 atoms): 2,000 to 2,763 s each on 16 vCPUs (AMD EPYC, Intel Xeon).", "rev-vdW-DF2 relaxation of a slab in our DFT code (90 atoms): 360 s on 16 vCPUs (AMD EPYC).", "rev-vdW-DF2 single point on a slab in our DFT code, with a search for lower electronic states, 4 runs (90 to 101 atoms): 38 to 9,352 s each on 16 vCPUs (AMD EPYC, Intel Xeon).", "r²SCAN+rVV10 single point on a slab in our DFT code, with a search for lower electronic states, 2 runs (90 to 101 atoms): 254 to 334 s each on 16 vCPUs (Intel Xeon).", "optB88-vdW single point on a slab in our DFT code, with a search for lower electronic states (90 atoms): 889 s on 16 vCPUs (AMD EPYC).", "RPBE single point on a slab in our DFT code, with a search for lower electronic states (90 atoms): 1,175 s on 16 vCPUs (AMD EPYC).", "searches for saddles and their ends with a learned potential, and not DFT (101 atoms): 31 s on one shared H100.", "rev-vdW-DF2 single point on a slab in our DFT code, with a search for lower electronic states (101 atoms): 933 s on 32 vCPUs (AMD EPYC).", "optB88-vdW single point on a slab in our DFT code, with a search for lower electronic states (101 atoms): 1,559 s on 32 vCPUs (Intel Xeon).", "RPBE single point on a slab in our DFT code, with a search for lower electronic states (101 atoms): 645 s on 32 vCPUs (AMD EPYC).", "rev-vdW-DF2 force constants of an adsorbate by finite differences in our DFT code, 2 runs (101 atoms): 1,893 to 2,033 s each on 16 vCPUs (AMD EPYC, Intel Xeon)."]}